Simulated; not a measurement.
{"formula": "Nb5Mn3", "space_group": "P4/mmm", "property": "electric field gradients and quadrupole couplings", "method": {"name": "r²SCAN", "program": "dft", "known_error": "In our tests on 74 crystals, 83 quadrupole couplings of various elements lay typically 10% from the measured ones, and within 25% four times in five, though small ones can be far off."}, "notes": ["The gradients are for atoms at rest. Vzz is the tensor's principal value of largest size. A coupling is the size of eQVzz/h, for the isotope's tabulated quadrupole moment Q (Stone, IAEA, INDC(NDS)-0833, 2021). A site's number counts its element's sites in the structure's order."], "caution": "Some of these results are doubtful; see the notes after them.", "structure": {"cell": {"a": 3.088, "c": 12.794}, "sites": [["Nb", "1a", 0, 0, 0], ["Nb", "2g", 0, 0, 0.2367], ["Nb", "2h", 0.5, 0.5, 0.3819], ["Mn", "1b", 0, 0, 0.5], ["Mn", "2h", 0.5, 0.5, 0.1194]], "relaxed_in": "r²SCAN", "starting_structure": "a calculated one from the Alexandria database"}, "values": {"sites": {"Nb1": {"Vzz_1e21_V_per_m2": -0.9, "asymmetry": 0.0, "Vzz_axis": "along c", "isotope": "93Nb", "quadrupole_coupling_size_MHz": 6.95, "highest_NQR_line_MHz": 1.16}, "Nb2": {"Vzz_1e21_V_per_m2": 2.2, "asymmetry": 0.0, "Vzz_axis": "along c", "isotope": "93Nb", "quadrupole_coupling_size_MHz": 17.0, "highest_NQR_line_MHz": 2.83}, "Nb3": {"Vzz_1e21_V_per_m2": 1.82, "asymmetry": 0.0, "Vzz_axis": "along c", "isotope": "93Nb", "quadrupole_coupling_size_MHz": 14.1, "highest_NQR_line_MHz": 2.35}, "Mn1": {"Vzz_1e21_V_per_m2": -0.63, "asymmetry": 0.0, "isotope": "55Mn", "quadrupole_coupling_size_MHz": 5.03, "highest_NQR_line_MHz": 1.51}, "Mn2": {"Vzz_1e21_V_per_m2": -0.79, "asymmetry": 0.0, "isotope": "55Mn", "quadrupole_coupling_size_MHz": 6.32, "highest_NQR_line_MHz": 1.9}}}, "ground_state": {"method": "r²SCAN", "program": "dft", "energy_above_hull_meV_per_atom": 87, "magnetic_order": "none"}, "notes_on_the_results": {"notes": ["By Löwdin's projections, Nb1's d orbitals hold 4.34 electrons, and dxy + dx²−y² − (dxz + dyz)/2 − dz² is −0.03, with z along the axis of Vzz; Nb2's d orbitals hold 4.34 electrons, and dxy + dx²−y² − (dxz + dyz)/2 − dz² is 0.00, with z along the axis of Vzz; Nb3's d orbitals hold 4.33 electrons, and dxy + dx²−y² − (dxz + dyz)/2 − dz² is 0.00, with z along the axis of Vzz. These counts move charge from anions to cations, so they compare only between sites with like neighbours, and to about 0.03 electron. A positive imbalance makes Vzz more positive, but uneven p orbitals, which aren't counted, often outweigh it.", "At Mn1 and Mn2, a coarser mesh of k-points may change the gradient by up to a quarter, or by 0.04 × 10²¹ V/m² where it is small."]}, "run_times": {"this_property": ["r²SCAN single point with electric field gradients (8 atoms, 3,200 k-points): 17 s on 16 vCPUs (AMD EPYC).", "r²SCAN single point with electric field gradients (8 atoms, 1,536 k-points): 27 s on 4 vCPUs (AMD EPYC).", "r²SCAN single point (8 atoms, 726 k-points): 19 s on 4 vCPUs (AMD EPYC).", "Together these used 7.6 vCPU-minutes."]}}